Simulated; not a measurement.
{"material": "amorphous SiO₂/largely crystalline HfO₂ with an oxide layer of 50% Ca and 50% Sm", "family": "dipole layers between amorphous silica and largely crystalline hafnia", "design": {"dopant": "Sm", "codopant": "Ca", "share": 50}, "added_cations_1e14_per_cm2": {"Ca": 3.63, "Sm": 3.63}, "method": "Learned potentials made this structure. NEP89 quenched the two films, and PET-MAD relaxed them, and then, with every mass set to 25 u, melted the middle of the stack at 5000 K, held it at 3200 K for 4.5 ps, cooled it to 1400 K in 9 ps and then to 100 K, and relaxed it. r²SCAN in our DFT code at 500 eV (PAW, Γ point, dipole correction) then relaxed it for up to 12 steps, towards 0.12 eV/Å. Atoms tagged 0 stayed where the potentials put them, and those tagged 2 moved as one body. The undoped stacks' and crystalline oxides' values were calculated beforehand in our DFT code, with the same PAW files. A threshold shift is the vacuum step of a blank, which is the same stack with a layer of HfO₂, less this stack's. The learned potential is poor for open 4f shells, so it melted Y in place of Sm, and only the DFT relaxation tells the two apart. There Sm is trivalent, with its 4f electrons held in the core, so their levels are left out of the gap.", "check_against_measurements": "This method missed its check: for six elements, differences between mean shifts were 0.32 V off, where 0.25 was allowed and predicting no change gives 0.44. That supports a large change's direction, and not its size. The other quantities are unchecked. No measured shift was compared for Ca. No measured shift was compared for Sm.", "limits": "There is no silicon channel, gate metal or fixed charge, and the layer was put at the interface by hand. The potentials have no explicit long-range electrostatics. PET-MAD's energies favour large dipoles more than r²SCAN's do, so it probably exaggerates differences between layers. The slab's free faces can set its gap. The melt's height is fixed by an assumed volume for each oxide, which the added thickness mostly repeats.", "note": "This is one small glass. Its step scatters from glass to glass by 0.6 to 1.2 V, depending on the layer, so only the mean of many is a prediction. A state's shares are as our DFT code divides it among the atoms, and another division would give other shares.", "caution": "Some of these results are doubtful; see the notes after them.", "zero_of_the_shifts": "The blank only adds HfO₂ to HfO₂, which should shift nothing, yet its vacuum step lies 0.26 ± 0.05 V from that of the stack with no layer, for an unknown cause. So the zero of these shifts is unsure by about that much, and those from the blank were mostly more negative than the measured ones.", "threshold_shift_of_all_cells_V": {"mean": -0.645, "standard_error": 0.078, "cells": 128, "mean_from_the_stack_with_no_layer": -0.38}, "r2SCAN": {"vacuum_step_hafnia_less_silica_eV": -0.596, "slab_gap_eV": 4.177, "highest_filled_state_shares": {"O": 0.95, "Si": 0.0, "Hf": 0.03, "Sm": 0.01, "Ca": 0.01}, "lowest_empty_state_shares": {"O": 0.46, "Si": 0.03, "Hf": 0.45, "Sm": 0.02, "Ca": 0.04}, "threshold_shift_V": -0.743, "largest_force_left_eV_per_angstrom": 0.088, "dopants": {"Ca": {"effective_coordination_number": 4.46, "oxygen_bond_angstrom": 2.332, "share_of_its_oxygens_on_Si": 0.59, "share_of_its_oxygens_on_Hf": 0.47}, "Sm": {"effective_coordination_number": 6.09, "oxygen_bond_angstrom": 2.356, "share_of_its_oxygens_on_Si": 0.32, "share_of_its_oxygens_on_Hf": 0.68}}, "Si_O_Si_bridges": 42, "oxygens_on_one_Si": 12, "O_O_bonds": 0}, "structure_from_the_learned_potentials": {"cell_angstrom": [10.5, 10.5, 29.0], "elements": "O Si O O O O Si O O O Si O O O Si O O Si O Si O Si O O O Si O Si Si O Si Si O O O O Si O O O O O Si O O O O O Si Si Si Si O O O O O O O O Si O O Si Si Si O O Si O Si O Hf O O O Hf Hf Hf O O O Hf Hf O O O Hf Hf O O Hf O O O O Hf O O Hf Hf Hf O O O O O O Hf O Hf O O O O O Hf O Hf Hf O Hf O Hf O O O O O O Hf O Hf O O O O O Hf Hf O O O O Sm Sm Sm O O Ca O Ca O Ca O O Ca O O O Sm O", "tags": "101011110110010110111010100010111101110000100001001010100100000101101100222222211122122112121111122112221122211121212121212121212211221212111211111111111111111111", "positions_angstrom": [[10.024, 9.454, 16.378], [9.276, 6.598, 8.801], [1.42, 10.289, 10.352], [2.996, 5.014, 5.084], [8.42, 4.558, 12.447], [7.419, 9.925, 13.686], [9.343, 5.61, 11.591], [8.06, 2.632, 10.685], [1.563, 6.036, 6.815], [8.646, 6.378, 10.301], [0.107, 0.462, 11.02], [9.256, 2.443, 7.369], [2.486, 1.594, 8.809], [5.205, 0.774, 13.213], [8.118, 1.306, 7.258], [9.268, 0.208, 10.056], [5.858, 6.37, 12.742], [5.619, 5.34, 8.355], [3.558, 2.755, 13.002], [2.842, 0.376, 9.831], [7.453, 2.107, 13.148], [3.418, 9.474, 7.338], [1.803, 4.536, 13.605], [8.483, 7.932, 8.283], [2.568, 0.303, 13.316], [4.455, 5.193, 5.787], [5.246, 6.572, 5.425], [1.819, 4.564, 6.152], [6.788, 0.612, 12.85], [4.248, 5.209, 7.445], [3.677, 1.144, 12.638], [0.771, 3.453, 10.283], [9.758, 6.788, 12.589], [10.481, 4.725, 10.901], [0.328, 7.123, 8.748], [6.937, 6.582, 15.166], [2.586, 1.076, 16.56], [2.237, 3.624, 10.906], [0.644, 3.569, 8.656], [4.739, 2.2, 7.501], [10.146, 8.079, 6.374], [4.772, 8.794, 6.763], [5.497, 6.347, 14.441], [6.522, 4.073, 7.836], [7.016, 1.912, 6.224], [3.622, 9.763, 8.941], [6.17, 6.789, 7.883], [6.991, 0.291, 11.234], [5.922, 2.996, 6.745], [5.887, 7.631, 6.51], [7.91, 1.106, 10.148], [8.675, 8.676, 6.857], [10.184, 10.3, 12.407], [8.685, 10.321, 6.906], [0.245, 2.08, 10.951], [0.257, 4.085, 6.049], [2.465, 3.141, 6.673], [5.996, 3.87, 11.847], [2.119, 8.528, 7.192], [7.323, 1.287, 8.672], [10.026, 3.853, 7.502], [3.101, 0.407, 6.605], [5.366, 3.873, 5.485], [5.289, 5.319, 11.609], [0.922, 7.451, 7.254], [7.479, 3.301, 12.041], [3.737, 5.263, 11.999], [9.201, 5.213, 7.902], [2.76, 4.039, 12.392], [5.458, 5.516, 9.976], [3.167, 1.871, 7.353], [7.318, 8.254, 6.02], [9.759, 2.458, 22.386], [8.404, 9.461, 23.847], [3.153, 5.957, 23.856], [8.404, 5.957, 23.848], [9.772, 5.956, 22.379], [7.102, 4.205, 23.485], [9.772, 9.458, 22.378], [9.451, 5.912, 20.192], [6.868, 7.462, 18.207], [4.25, 2.533, 20.164], [1.857, 7.707, 23.486], [7.109, 7.708, 23.478], [1.796, 5.992, 19.663], [8.345, 0.721, 21.896], [5.954, 2.459, 23.914], [0.349, 2.479, 18.629], [8.219, 7.598, 19.828], [3.096, 4.2, 21.905], [1.486, 8.188, 14.656], [1.849, 0.709, 23.493], [1.671, 3.902, 17.937], [4.274, 4.366, 18.143], [7.06, 2.281, 19.478], [1.65, 8.0, 17.831], [5.597, 9.273, 18.433], [0.701, 2.458, 23.916], [5.624, 4.205, 22.101], [5.51, 2.621, 18.114], [2.864, 4.204, 19.703], [4.519, 5.958, 22.384], [0.376, 4.205, 22.103], [5.964, 5.963, 23.906], [1.756, 9.552, 19.826], [9.511, 2.512, 20.289], [3.108, 7.71, 21.902], [5.623, 0.712, 22.102], [4.507, 2.459, 22.393], [4.42, 7.477, 14.911], [3.095, 0.706, 19.802], [4.24, 5.957, 20.267], [5.965, 9.456, 23.908], [7.069, 9.568, 19.737], [5.634, 7.709, 22.09], [6.544, 9.591, 16.753], [7.102, 0.71, 23.485], [9.527, 4.017, 18.188], [4.519, 9.459, 22.386], [0.176, 9.427, 18.274], [3.145, 2.46, 23.874], [2.787, 7.779, 19.706], [8.346, 4.198, 21.897], [8.193, 4.22, 19.724], [0.712, 5.961, 23.91], [4.255, 9.389, 20.244], [3.153, 9.46, 23.858], [4.245, 7.66, 18.159], [0.375, 0.712, 22.102], [3.094, 0.721, 21.907], [5.549, 5.961, 18.738], [4.745, 0.634, 18.442], [1.851, 4.205, 23.492], [8.396, 2.459, 23.865], [6.814, 4.477, 18.119], [0.386, 7.708, 22.093], [3.866, 2.112, 16.591], [8.359, 7.71, 21.892], [8.29, 0.712, 19.841], [2.831, 7.96, 16.026], [9.535, 9.411, 20.22], [0.711, 9.455, 23.909], [1.851, 0.886, 18.039], [6.941, 5.91, 20.196], [0.569, 6.294, 14.382], [0.397, 5.882, 17.841], [2.996, 4.011, 15.698], [9.471, 7.749, 18.254], [9.603, 6.12, 15.946], [7.469, 4.394, 15.933], [3.78, 0.917, 11.02], [8.575, 8.775, 12.096], [6.504, 2.364, 16.479], [0.75, 10.382, 14.458], [1.723, 2.446, 20.079], [4.956, 4.885, 14.958], [5.466, 0.565, 15.568], [9.666, 0.793, 18.372], [1.512, 1.846, 15.656], [3.131, 10.077, 16.162], [8.213, 8.076, 16.327], [2.069, 5.979, 16.104]]}, "structure_after_r2SCAN": {"cell_angstrom": [10.5, 10.5, 29.0], "elements": "O Si O O O O Si O O O Si O O O Si O O Si O Si O Si O O O Si O Si Si O Si Si O O O O Si O O O O O Si O O O O O Si Si Si Si O O O O O O O O Si O O Si Si Si O O Si O Si O Hf O O O Hf Hf Hf O O O Hf Hf O O O Hf Hf O O Hf O O O O Hf O O Hf Hf Hf O O O O O O Hf O Hf O O O O O Hf O Hf Hf O Hf O Hf O O O O O O Hf O Hf O O O O O Hf Hf O O O O Sm Sm Sm O O Ca O Ca O Ca O O Ca O O O Sm O", "tags": "101011110110010110111010100010111101110000100001001010100100000101101100222222211122122112121111122112221122211121212121212121212211221212111211111111111111111111", "positions_angstrom": [[10.44, 9.467, 16.181], [9.276, 6.598, 8.801], [1.524, 10.319, 10.405], [2.996, 5.014, 5.084], [8.548, 4.544, 12.445], [7.55, 9.902, 13.64], [9.405, 5.627, 11.566], [8.198, 2.657, 10.63], [1.563, 6.036, 6.815], [8.644, 6.341, 10.283], [0.197, 0.517, 10.995], [9.256, 2.443, 7.369], [2.486, 1.594, 8.809], [5.381, 0.763, 13.107], [8.118, 1.306, 7.258], [9.441, 0.332, 9.911], [6.105, 6.388, 12.602], [5.619, 5.34, 8.355], [3.757, 2.748, 12.868], [2.915, 0.404, 9.829], [7.623, 2.08, 13.079], [3.418, 9.474, 7.338], [1.933, 4.431, 13.472], [8.483, 7.932, 8.283], [2.738, 0.297, 13.127], [4.455, 5.193, 5.787], [5.246, 6.572, 5.425], [1.819, 4.564, 6.152], [6.962, 0.594, 12.78], [4.248, 5.209, 7.445], [3.873, 1.145, 12.519], [0.858, 3.495, 10.275], [9.808, 6.856, 12.499], [10.592, 4.785, 10.898], [0.328, 7.123, 8.748], [7.289, 6.487, 14.99], [2.938, 1.03, 16.382], [2.373, 3.687, 10.778], [0.644, 3.569, 8.656], [4.739, 2.2, 7.501], [10.146, 8.079, 6.374], [4.772, 8.794, 6.763], [5.831, 6.31, 14.31], [6.522, 4.073, 7.836], [7.016, 1.912, 6.224], [3.622, 9.763, 8.941], [6.17, 6.789, 7.883], [7.195, 0.255, 11.178], [5.922, 2.996, 6.745], [5.887, 7.631, 6.51], [8.042, 1.138, 10.09], [8.675, 8.676, 6.857], [10.197, 10.314, 12.332], [8.685, 10.321, 6.906], [0.382, 2.136, 11.016], [0.257, 4.085, 6.049], [2.465, 3.141, 6.673], [6.138, 3.852, 11.773], [2.119, 8.528, 7.192], [7.323, 1.287, 8.672], [10.026, 3.853, 7.502], [3.101, 0.407, 6.605], [5.366, 3.873, 5.485], [5.442, 5.311, 11.575], [0.922, 7.451, 7.254], [7.617, 3.296, 12.002], [3.9, 5.266, 11.999], [9.201, 5.213, 7.902], [2.923, 4.011, 12.277], [5.505, 5.513, 9.952], [3.167, 1.871, 7.353], [7.318, 8.254, 6.02], [10.178, 2.439, 22.165], [8.823, 9.443, 23.626], [3.573, 5.939, 23.636], [8.823, 5.938, 23.627], [10.191, 5.938, 22.159], [7.522, 4.186, 23.265], [10.191, 9.44, 22.157], [9.865, 5.886, 19.922], [7.237, 7.465, 18.014], [4.655, 2.534, 19.943], [2.276, 7.688, 23.266], [7.528, 7.689, 23.257], [2.227, 5.976, 19.499], [8.765, 0.703, 21.676], [6.373, 2.441, 23.694], [0.731, 2.445, 18.411], [8.605, 7.591, 19.616], [3.515, 4.181, 21.685], [1.882, 8.238, 14.454], [2.268, 0.691, 23.273], [2.05, 3.878, 17.748], [4.648, 4.365, 17.921], [7.456, 2.266, 19.28], [2.044, 8.024, 17.659], [5.974, 9.249, 18.269], [1.121, 2.439, 23.695], [6.044, 4.186, 21.881], [5.901, 2.624, 17.922], [3.265, 4.183, 19.503], [4.939, 5.939, 22.163], [0.795, 4.186, 21.882], [6.383, 5.944, 23.685], [2.158, 9.542, 19.666], [9.922, 2.494, 20.068], [3.527, 7.691, 21.681], [6.043, 0.693, 21.881], [4.927, 2.44, 22.172], [4.818, 7.492, 14.781], [3.489, 0.693, 19.599], [4.662, 5.935, 20.059], [6.384, 9.438, 23.687], [7.475, 9.55, 19.543], [6.054, 7.691, 21.869], [6.899, 9.632, 16.6], [7.522, 0.692, 23.264], [9.858, 3.931, 17.929], [4.938, 9.441, 22.165], [0.577, 9.441, 18.094], [3.564, 2.442, 23.654], [3.19, 7.77, 19.515], [8.766, 4.18, 21.677], [8.58, 4.194, 19.514], [1.132, 5.942, 23.69], [4.661, 9.358, 20.032], [3.572, 9.442, 23.637], [4.625, 7.64, 17.949], [0.795, 0.693, 21.882], [3.514, 0.703, 21.686], [5.937, 5.949, 18.524], [5.147, 0.62, 18.265], [2.27, 4.186, 23.272], [8.815, 2.441, 23.645], [7.193, 4.453, 17.935], [0.806, 7.69, 21.872], [4.21, 2.064, 16.447], [8.778, 7.691, 21.672], [8.678, 0.701, 19.633], [3.193, 7.963, 15.842], [9.947, 9.415, 20.007], [1.131, 9.436, 23.688], [2.21, 0.815, 17.856], [7.35, 5.9, 19.979], [0.872, 6.333, 14.154], [0.737, 5.884, 17.687], [3.294, 3.977, 15.534], [9.832, 7.79, 18.043], [9.908, 6.05, 15.758], [8.045, 4.379, 15.828], [3.971, 0.966, 10.897], [8.614, 8.749, 11.996], [6.89, 2.359, 16.298], [0.983, 10.382, 14.311], [2.126, 2.413, 19.858], [5.238, 4.863, 14.736], [5.803, 0.571, 15.45], [10.03, 0.785, 18.146], [1.827, 1.792, 15.515], [3.528, 10.065, 15.972], [8.535, 8.123, 16.09], [2.407, 6.027, 15.917]]}, "notes_on_the_results": {"known_limit": "Where our DFT code holds a lanthanide's 4f shell in the core, it uses pslibrary's PAW files with an added f projector. That projector was set by agreement with VASP, so a repeat in VASP isn't wholly independent. "}, "run_times": ["melt and quench of 2 cells with the learned potential PET-MAD, 64 runs (162 atoms): 2,143 to 5,808 s each on 4 vCPUs (AMD EPYC, Intel Xeon).", "r²SCAN relaxation in our DFT code, 128 runs (162 atoms): 126 to 911 s each on 16 vCPUs (AMD EPYC, Intel Xeon).", "HSE06 single point in our DFT code, 4 runs (162 atoms): 661 to 1,191 s each on 16 vCPUs (AMD EPYC, Intel Xeon)."]}